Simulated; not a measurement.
{"formula": "MgSeO3", "space_group": "Pnma", "property": "relaxed structure and formation energy", "method": {"name": "r²SCAN", "program": "dft", "known_error": "On oxides and halides in our tests, it missed measured formation enthalpies by 0.07 eV per atom and volumes by 1% on average. Its competing phases and elements may have used any of our builds. Put on one zero, their energies agreed within 0.13 meV per atom in nine of ten, but about one magnetic run in fifty ended in another state."}, "notes": ["A learned potential took the relaxation's first steps, and DFT finished it. No distortion of lower symmetry was looked for, except any that an order of spins or orbitals brings, so the crystal may be unstable against one.", "The hull is built from a list of measured and predicted phases of these elements, in the same method. Most of those were relaxed by a learned potential and then loosely by DFT, which in a few left the potential's cell as it was.", "A label such as O1 counts that element's sites, in the structure's order.", "A crystal with this formula and space group has been made, but this one began from another, predicted structure, and needn't have the same arrangement of atoms.", "The formation energy is relative to hcp Mg, trigonal Se and O₂ molecules.", "The gap in r²SCAN is typically 20 to 30% too narrow, by our tests."], "values": {"formation_energy_eV_per_atom": -1.746, "energy_above_hull_meV_per_atom": 45, "cohesive_energy_eV_per_atom": 4.3, "band_gap_eV": 5.09, "gap_is_direct": false, "least_direct_gap_eV": 5.42, "density_g_per_cm3": 3.64, "volume_Å3_per_atom": 13.8, "magnetic_order": "none", "dimensions_of_bonding": 3, "is_polar": false, "nearest_neighbours_Å": {"Se–O": 1.7, "Mg–O": 2.02}, "neighbours": {"Mg": "6 O at 2.02 to 2.20 Å [MgO₆ octahedron, angles 77 to 112°]", "Se": "3 O at 1.70 Å [SeO₃ trigonal pyramid]", "O1": "1 Se at 1.70 Å and 2 Mg at 2.02 and 2.20 Å", "O2": "1 Se at 1.70 Å and 2 Mg at 2.05 and 2.12 Å"}, "shortest_distances_of_other_pairs_Å": {"Mg–Mg": 2.83}, "lowest_mixture_of_other_formulas": [{"formula": "Mg2Se3O8", "space_group": "C2/c", "share_of_atoms": 0.867, "formation_energy_eV_per_atom": -1.538, "structure_is_by_analogy": true}, {"formula": "MgO", "space_group": "Fm-3m", "share_of_atoms": 0.133, "formation_energy_eV_per_atom": -2.973, "structure_is_from": "the Materials Project"}], "energy_above_that_mixture_meV_per_atom": -16}, "measured": ["Measured on MgSeO3 (phase not stated): formation enthalpy -899.75 kJ/mol (298 K)."], "structure": {"cell": {"a": 5.584, "b": 5.393, "c": 9.163}, "sites": [["Mg", "4c", 0.0022, 0.25, 0.226], ["Se", "4c", 0.3921, 0.25, 0.9086], ["O", "4c", 0.2719, 0.25, 0.0786], ["O", "8d", 0.2411, 0.5021, 0.3277]], "relaxed_in": "r²SCAN", "before_relaxation": {"source": "a calculated one from the Open Quantum Materials Database", "space_group": "Pnma", "cell": {"a": 5.556, "b": 5.404, "c": 9.169}, "sites": [["Mg", "4c", 0.0053, 0.25, 0.2266], ["Se", "4c", 0.3943, 0.25, 0.9076], ["O", "4c", 0.2744, 0.25, 0.08], ["O", "8d", 0.2449, 0.5004, 0.3271]]}}, "notes_on_the_results": {"notes": ["Through its 6 O, Mg shares faces with 2 Mg, and corners with 6 Se. Through its 3 O, Se shares corners with 6 Mg.", "The crystal lies 45 meV per atom above another structure of this formula, one built by analogy with a form of NiSeO₃, in space group C2/c. That structure has a formation energy of −1.790 eV per atom and 13.7 Å³ per atom, and is listed with 80 atoms in its primitive cell. On its own mesh of k-points, that structure's gap is 4.5 eV in r²SCAN.", "No moments survive from a start with parallel spins.", "The band gap is indirect, from Γ to the zone-boundary point k = (0, 0.5, 0.5). The least direct gap lies at the zone-boundary point k = (0, 0.5, 0.5). Here k is in the reciprocal axes of the conventional cell."]}, "run_times": {"relaxation_and_ground_state": ["The learned potential PET-MAD, first guess at the structure, which DFT may not use (20 atoms): 15 s on 4 vCPUs (AMD EPYC).", "r²SCAN single point, 2 runs (20 atoms): 16 s (36 k-points, spin-polarised) and 21 s (150 k-points) on 4 vCPUs (AMD EPYC).", "r²SCAN relaxation (20 atoms, 36 k-points, 6 steps): 15 s on 4 vCPUs (AMD EPYC).", "r²SCAN single point with band energies (20 atoms, 36 k-points, bands at 71 k-points): 8 s on 16 vCPUs (AMD EPYC).", "r²SCAN single point with band energies, 2 runs (20 atoms, 36 k-points): 11 s (bands at 18 k-points) and 15 s (bands at 34 k-points) on 4 vCPUs (AMD EPYC).", "Together these used 8.3 vCPU-minutes."]}}